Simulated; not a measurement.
{"formula": "La3Co2Zn4", "space_group": "C2/m", "property": "orbital make-up of the electronic states", "method": {"name": "r²SCAN, with Löwdin's projections of the states", "program": "our DFT code", "known_error": "In our tests on 61 crystals, our DFT code and VASP agreed within 0.05 eV on a centre and 1 point on a share nine times in ten, but another choice of orbitals often changes a share by 10 to 60% of itself, and typically moves a centre by 0.1 eV, or by 0.3 for an early metal's d and 0.7 for a metal's p."}, "notes": ["Our DFT code projects the states on free atoms' orbitals, made orthogonal by Löwdin's method, and our own script averages over energy, so counts and shares are approximate.", "A shell's centre is the mean energy of the middle 80% of its filled states, over all its element's atoms, and its marks are the means around their 10% and 90% points. Its count includes its share of the bonds, so a formally empty shell has one too.", "In our tests against measurement (in arXiv:1505.05245 and arXiv:2007.11150), r²SCAN put the d states of Zn and Cd 1.6 to 3.2 eV too high.", "Energies are from the Fermi level, and states are counted down to −12 eV, or −17 for La 5d and Zn 3d. A shell may have gaps between its marks, so its centre is a mean and needn't be a level. Weight in a distant band can pull a mark far out, and the centre too.", "Densities of states are of both spins, and are converged to about 5%, except beside narrow peaks and in dips. Those at the Fermi level are averaged over about 0.1 eV, so beside a steep edge they take in its tail.", "The rest of the states lies in shells that aren't named, such as most elements' outer s, or in no orbital, as between the atoms. Most metals' empty p shells aren't projected on, so their neighbours' counts and shares take in part of that weight.", "The d shell of La is wide enough to take in part of the neighbours' states, so its weight in the filled states and at the Fermi level can be too high.", "The f shell of La is empty in the free atom, so its count is mixed in from other states, and its weight in the filled states and at the Fermi level depends much on the projection.", "The remaining notes are on the crystal's structure and ground state.", "r²SCAN puts the magnetic metals Cr, Fe and Co too low in energy beside many of their compounds, so one that has been made can seem unstable, most of all where that element is among its competing phases.", "r²SCAN can give a metal moments that are too large, or that the real one lacks, and can choose the wrong order."], "values": {"filled_shells": {"La 5d": {"electrons_per_atom": 2.7, "centre_eV": -1.87, "lower_mark_eV": -5.1, "upper_mark_eV": -0.3}, "La 4f": {"electrons_per_atom": 0.2, "centre_eV": -1.23, "lower_mark_eV": -4.2, "upper_mark_eV": -0.2}, "Co 3d": {"electrons_per_atom": 7.9, "centre_eV": -1.86, "lower_mark_eV": -2.9, "upper_mark_eV": -0.7}, "Zn 3d": {"electrons_per_atom": 9.9, "centre_eV": -7.34, "lower_mark_eV": -7.6, "upper_mark_eV": -7.1}}, "states_at_the_fermi_level_per_eV_per_atom": 0.56, "mean_states_per_eV_per_atom_in_ranges_from_the_fermi_level": {"−1.5 to 0 eV": 0.98, "−0.3 to 0 eV": 0.68, "0 to 0.3 eV": 0.71, "0 to 1.5 eV": 0.91}, "shares_at_the_fermi_level_percent": {"La 5d": 41, "Co 3d": 23, "La 4f": 6, "Zn 3d": 1, "the rest": 30}, "states_at_the_fermi_level_per_eV_per_atom_of_its_element": {"La 5d": 0.68, "La 4f": 0.095, "Co 3d": 0.59, "Zn 3d": 0.009}}, "structure": {"cell": {"a": 10.975, "b": 4.429, "c": 8.461, "beta": 106.26}, "sites": [["La", "2a", 0, 0, 0], ["La", "4i", 0.3301, 0, 0.3446], ["Co", "4i", 0.3944, 0, 0.7247], ["Zn", "4i", 0.0532, 0, 0.3805], ["Zn", "4i", 0.2826, 0, 0.9421]], "relaxed_in": "r²SCAN", "starting_structure": "a calculated one from the Alexandria database"}, "ground_state": {"method": "r²SCAN", "program": "our DFT code", "energy_above_hull_meV_per_atom": 116, "magnetic_order": "antiferromagnetic"}, "notes_on_the_results": {"notes": ["Within 1.5 eV of the Fermi level the density of states, per eV and atom and averaged over about 0.1 eV, is highest (1.59) at −1.05 eV. It stays above half of that from −1.38 to −0.23 eV. Within 1.5 eV of the Fermi level it is lowest (0.56) at the Fermi level."]}, "run_times": {"this_property": ["Our DFT code, r²SCAN single point with density of states (9 atoms, 405 k-points, 2,048-point k-mesh for the density of states, spin-polarised): 4.0 min on 16 vCPUs (AMD EPYC)."]}}